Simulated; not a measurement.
{"formula": "Al4C3", "space_group": "R-3m", "property": "effective masses", "method": {"name": "r²SCAN without spin–orbit coupling or phonons, as the bare bands' conductivity masses, averaged over each edge's carriers at 300 K", "program": "The DFT code and BoltzTraP2 26.3.1", "known_error": "In our tests against HSE06 with spin–orbit coupling, r²SCAN's mean masses were 8% off for the electrons of 12 semiconductors and 13% off for the holes of nine, which were mostly too light."}, "notes": ["A carrier's mass is the harmonic mean over directions.", "The distance to the next band is the least at one k-point, among the states within 0.1 eV of the edge.", "Coordinates of k are in the reciprocal axes of the conventional cell.", "The remaining notes are on the crystal's structure and ground state.", "The gap in r²SCAN is typically 20 to 30% too narrow, by our tests."], "structure": {"cell": {"a": 3.337, "c": 24.948}, "sites": [["Al", "6c", 0, 0, 0.1301], ["Al", "6c", 0, 0, 0.2935], ["C", "3a", 0, 0, 0], ["C", "6c", 0, 0, 0.2168]], "relaxed_in": "r²SCAN", "starting_structure": "a measured one from the Crystallography Open Database"}, "values": {"electron_mass_mₑ": 0.38, "electron_masses_by_direction_mₑ": {"in the ab plane": 0.28, "along c": 1.1}, "electron_density_of_states_mass_mₑ": 0.99, "effective_density_of_conduction_states_at_300_K_per_cm3": 2.5e+19, "conduction_bottom_at": "zone-boundary point k = (0.5, 0, 0.5)", "distance_to_the_next_conduction_band_eV": 1.1, "hole_mass_mₑ": 1.9, "hole_masses_by_direction_mₑ": {"in the ab plane": 1.4, "along c": 6.3}, "hole_density_of_states_mass_mₑ": 4.0, "effective_density_of_valence_states_at_300_K_per_cm3": 2e+20, "valence_top_at": "Γ", "distance_to_the_next_valence_band_eV": 0.0}, "ground_state": {"method": "r²SCAN", "program": "dft", "energy_above_hull_meV_per_atom": 0, "magnetic_order": "none"}, "notes_on_the_results": {"notes": ["Two bands meet at the valence top."]}, "run_times": {"this_property": ["r²SCAN single point with band energies, 6 runs (7 atoms, 121 k-points): from 1 s (bands at 1 k-point) to 10 s (bands at 280 k-points) on 4 vCPUs, summing to 31 s.", "BoltzTraP2, band interpolation and Boltzmann transport (7 atoms, 4 bands, 574 irreducible k-points): 9 s on 4 vCPUs (AMD EPYC).", "Together these used 2.7 vCPU-minutes."]}}